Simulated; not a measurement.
{"title": "A matched pair for the selective deposition of W: WCl₅, with no inhibitor, on W(110) and on HfO₂", "precursor": "WCl₅ [tungsten pentachloride]", "co-reactant": "H₂ [hydrogen]", "series": ["Selective deposition: each precursor, with no inhibitor, on two surfaces. The first is bare W(110), and the second is amorphous HfO₂ with 6.7 OH per nm²", "Selective deposition: WCl₅ [tungsten pentachloride], with no inhibitor, on two surfaces. The first is bare W(110), and the second is each member in turn"], "method": "Plane-wave PAW DFT, on periodic slabs. Learned potentials quenched any glass and proposed the poses and paths, and r²SCAN+rVV10 refined the lowest, so it gives the structures, bond lengths and charges. The other functionals' energies are single points on those structures, with hybrids only where the slab has a gap. A lower pose or path may exist, and only a few sorts of first reaction were searched.", "known_errors": "Such calculations failed our test of whether they predict a measured selectivity. A kinetic rule, which we fixed beforehand, turned their energies into a call of growth on one surface, on the other, or with no selectivity. It was right for 22 of 50 published cases (44%), where always saying “no selectivity” is right for 25. Of the 25 selective cases it got 6 and had 3 backwards, and it called 9 of the other 25 selective. Where all the functionals agreed it was right for 19 of 38. On 24 further cases it got 11, as does that same guess. This tests the slabs, the energies and that rule together, and says nothing of any one energy's accuracy. The simpler comparisons of rates that are given here weren't tested themselves, and neither they nor the methods' agreement should be read as a forecast of whether or where a film grows. Each surface is one small, ideal patch, which is taken to stay as it is. A rate is that of the most reactive site that was found, however scarce, so a face with few such sites can seem as reactive as one with many. Steps, grain boundaries, dirt, later reactions, the precursor's decomposition in the gas and the growth of nuclei are left out, so a ratio of first steps' rates isn't a film's selectivity. This method's transition states missed our check against measurements: r²SCAN+rVV10 put 18 of 19, mostly of small molecules on silicon and metals, lower against the gas than experiments do, and was off by 0.38 eV on average (76% of their mean size, or 3.7 decades in a rate at 250 °C), and rev-vdW-DF2 by 0.30 eV (59%). A second check judged r²SCAN+rVV10's mean errors by pass marks that we fixed beforehand. Its measurements are mostly of small molecules, and its desorptions mostly of weakly bound ones, near 200 K. The 55 free-energy barriers to desorption from metals were 22% off, mostly too high, which passes, but is no better than guessing one value for all (rev-vdW-DF2 was 30% off, mostly too low, and misses). Without Au and Ag r²SCAN+rVV10's error is 32%, which would miss. The 31 on bare oxides and graphite were 18% off, which passes (rev-vdW-DF2 was 29% off, and misses). The 20 prefactors of desorption were 1.5 decades off, mostly too high, which only just passes, but is no better than guessing one value for all. The 16 free-energy barriers to a first reaction on metals were 26% off, mostly too low, which misses (rev-vdW-DF2 was 26% off, mostly too low, and misses). The 14 free-energy barriers to a layer's decomposition on metals were 51% off, mostly too high, which misses, and is no better than guessing one value for all (rev-vdW-DF2 was 50% off, and misses). The worst was four times too high, in a perfect layer that left its fragments no free site, and 3 more layers gave no value. The 10 chances that a precursor reacts at a collision were 4.2 decades off, too high in 8, which misses, and is no better than guessing one value for all (rev-vdW-DF2 was 4.0 decades off, too high in 8, and misses). About half of those references are our estimates from the dose that saturates a face, whereas the calculation is for its best site. The 12 chances that H₂ or CH₄ reacts at a collision with a metal were 1.6 decades off, too high in 12, which passes (rev-vdW-DF2 was 1.0 decades off, too high in 10, and passes). The 43 full layers' densities were 27% off, which misses. On metals the outcome was right for 42 of 43 molecules that react on heating, and 18 of 27 that leave whole, which misses. Another 5 of its slowest cases hadn't ended. No rate was checked for a precursor of Mo, Ru or Hf, on a native oxide, or for any precursor on a layer.", "definitions": "Energies are electronic ones, in eV, with no zero-point term. A binding energy, a top and a reaction energy count from the surface and the molecule apart, and are negative where they lie lower. A reaction's top is its highest saddle, or what stands in for one, and its products may lie higher still. Its barrier is that top above the whole molecule's bound state, as it's given. No barrier was searched between that state and the gas or a path's start, so the desorption barrier is taken as the binding's size. A reaction's values are those of the site where its path was followed, and its product may lie lower at another. A table of the fastest reaction's rates takes each method's own fastest at each temperature. A star marks what is bound to the surface, and ·H a molecule or ligand that has taken up a hydrogen.", "rates": {"about": "Rates are by transition-state theory, from each named method's energies on r²SCAN+rVV10's structures, with a value for each temperature. The spread is the range of the methods' logarithms. rev-vdW-DF2 and optB88-vdW are close kin, so their agreement shows little. Gases are ideal, with their translation, rigid rotation, symmetry number and spin. Calculated vibrations are r²SCAN+rVV10's harmonic ones, of the whole molecule and of the surface's light atoms that it engages. A small imaginary one counts as real, and any under 50 cm⁻¹ is raised to that. Estimated vibrations come from a rule of ours, which turns a gas's rigid motions into soft vibrations and is fitted to calculated ones, so their prefactors are only typical ones. On 919 calculated states, most of them outside that fit, it misses the free energy's thermal part by 12% on average (about 13-fold in a rate at 280 °C), and by far more with bulky ligands, so it's shifted to match a like calculated state where there is one. Every site is taken to cover 0.2 nm², to match the calculated one, to ignore its neighbours and to trap each molecule that strikes it while it's empty. Desorption follows from that by detailed balance. “At once” marks a constant over kT/h, about 10¹³ s⁻¹, where this theory fails and no spread is given. A reaction's rate is how fast an unreacted site is converted for good, if that were its only reaction. A product can fall back until its by-product leaves, or until a further step uses it up, which is assumed to take a second. Only the time that a site spends unreacted is counted, so a rate can exceed that step's. A reaction with no barrier, whose product lies below the bound molecule, is taken straight from the gas, with no wait as that molecule, so its rate is an upper limit. An H atom that splits off an arriving molecule on a metal is assumed not to return. The rate includes the wait for a molecule, so it can't exceed the collisions, and methods that all reach that limit may still differ on the barrier. Tunnelling, other conformers and a weakly bound molecule's free gliding are left out, so the spread isn't the whole error. These are single steps on an ideal face, and not rates of growth.", "celsius": [250, 400, 550], "pressures_Pa": {"precursor": 10, "co-reactant": 100}}, "surfaces": {"W(110)": {"is": "bare W(110)", "work_function_eV": {"r²SCAN+rVV10": 4.99}}, "HfO₂": {"is": "amorphous HfO₂ with 6.7 OH per nm²", "note": "This is one patch of 1.2 nm² of one glass, whose sites differ from each other and from other patches'.", "slab's_band_edges_from_the_vacuum_eV": {"r²SCAN+rVV10": {"highest_filled": -5.69, "lowest_empty": -1.4}, "HSE06-D3(BJ)": {"highest_filled": -6.39, "lowest_empty": -1.07}}}}, "precursor_on_the_clean_surfaces": {"W(110)": {"cell": "1.13 nm², 64 atoms before the gas, 3×3 k-points and 510 eV", "doubts": ["Some of these results are doubtful; see the notes after them."], "whole_molecule": {"held_by": "4 bonds between its W and the face's W and 6 bonds between its Cl and the face's W", "shortest_distances_Å": {"its W to the face's W": 2.71, "its Cl to the face's W": 2.43}, "its_most_stretched_bond": "W–Cl, by 15%", "bader_charge_of_the_bound_molecule_e": -1.65, "binding_energy_eV": {"r²SCAN+rVV10": -6.14, "rev-vdW-DF2": -5.65, "optB88-vdW": -5.49, "spread": "0.65 eV (11%)"}, "vibrations": "calculated", "desorption": {"log10_prefactor_per_second_at_400_C": 18.1, "log10_rate_constant_per_second": {"r²SCAN+rVV10": [-39.7, -26.8, -18.6], "rev-vdW-DF2": [-35.1, -23.2, -15.7], "optB88-vdW": [-33.5, -22.0, -14.7], "spread": [6.2, 4.8, 3.9]}}}, "fastest_reaction_by_r²SCAN+rVV10_at_400_C": {"equation": "WCl₅ → WCl₄* + Cl*", "doubts": ["Some of these results are doubtful; see the notes after them."], "sort": "scission of its W–Cl bond", "bader_charge_of_the_gas's_atoms_at_its_end_e": -1.9, "vibrations": "calculated", "notes_on_the_results": {"doubts": ["No barrier was found on the path to its product, so its rate is an upper limit."]}}, "log10_rate_of_the_fastest_reaction_per_site_per_second": {"r²SCAN+rVV10": [4.1, 4.0, 4.0], "rev-vdW-DF2": [4.1, 4.0, 4.0], "optB88-vdW": [4.1, 4.0, 4.0], "spread": [0.0, 0.0, 0.0]}, "notes_on_the_results": {"doubts": ["The search for poses also met a reacted state (WCl₅ → WCl₃* + Cl* + Cl*) at about -7.0 eV in r²SCAN+rVV10, below the bound molecule and every product on the surface that is given. No path to it is given, so the molecule may be held more firmly than these values and rates suggest."]}}, "HfO₂": {"cell": "1.19 nm², 105 atoms before the gas, 1×1 k-points and 540 eV", "doubts": ["Some of these results are doubtful; see the notes after them."], "whole_molecule": {"held_by": "1 bond between its W and the face's O, 2 bonds between its Cl and the face's Hf and 2 hydrogen bonds between its Cl and the face's H", "shortest_distances_Å": {"its W to the face's O": 1.79, "its Cl to the face's Hf": 2.73, "its Cl to the face's H": 2.26}, "its_most_stretched_bond": "W–Cl, by 13%", "bader_charge_of_the_bound_molecule_e": -0.49, "binding_energy_eV": {"r²SCAN+rVV10": -3.05, "rev-vdW-DF2": -2.57, "optB88-vdW": -2.83, "HSE06-D3(BJ)": -3.24, "ωB97M-V": -3.22, "spread": "0.67 eV (22%)"}, "vibrations": "calculated", "desorption": {"log10_prefactor_per_second_at_400_C": 17.9, "log10_rate_constant_per_second": {"r²SCAN+rVV10": [-10.3, -4.0, 0.0], "rev-vdW-DF2": [-5.7, -0.4, 2.9], "optB88-vdW": [-8.1, -2.3, 1.4], "HSE06-D3(BJ)": [-12.1, -5.4, -1.1], "ωB97M-V": [-11.9, -5.2, -1.0], "spread": [6.4, 5.0, 4.0]}}}, "fastest_reaction_by_r²SCAN+rVV10_at_400_C": {"equation": "O–H* + WCl₅ → O–WCl₄* + HCl", "doubts": ["Some of these results are doubtful; see the notes after them."], "sort": "exchange of its Cl with the face's O–H", "lengths_at_its_top_Å": {"O–H, parting": 2.57, "H–Cl, forming": 1.3, "W–O, forming": 1.72}, "barrier_eV": {"r²SCAN+rVV10": 1.0, "rev-vdW-DF2": 0.8, "optB88-vdW": 0.81, "HSE06-D3(BJ)": 0.79, "ωB97M-V": 0.94, "spread": "0.21 eV (21%)"}, "top_eV": {"rev-vdW-DF2": -1.77, "optB88-vdW": -2.02, "HSE06-D3(BJ)": -2.45, "ωB97M-V": -2.28}, "reaction_energy_with_the_by_product_in_the_gas_eV": {"r²SCAN+rVV10": -1.59, "rev-vdW-DF2": -1.37, "optB88-vdW": -1.53, "HSE06-D3(BJ)": -1.96, "ωB97M-V": -1.82, "spread": "0.59 eV (37%)"}, "the_same_with_the_product_settled_to_a_lower_form_which_the_rates_do_not_use_eV": {"r²SCAN+rVV10": -2.33, "rev-vdW-DF2": -1.97, "optB88-vdW": -2.14, "HSE06-D3(BJ)": -2.54, "ωB97M-V": -2.57, "spread": "0.60 eV (26%)"}, "desorption_barrier_of_the_by_product_eV": {"r²SCAN+rVV10": 0.48, "rev-vdW-DF2": 0.43, "optB88-vdW": 0.52, "HSE06-D3(BJ)": 0.52, "ωB97M-V": 0.49, "spread": "0.09 eV (19%)"}, "vibrations": "calculated and estimated", "log10_prefactor_per_second_at_400_C": 11.9, "notes_on_the_results": {"doubts": ["Its saddle is very loose, or another motion's."]}}, "log10_rate_of_the_fastest_reaction_per_site_per_second": {"r²SCAN+rVV10": [3.9, 4.0, 4.0], "rev-vdW-DF2": [4.0, 4.0, 4.0], "optB88-vdW": [3.9, 4.0, 4.0], "HSE06-D3(BJ)": [4.1, 4.0, 4.0], "ωB97M-V": [4.1, 4.0, 4.0], "spread": [0.2, 0.0, 0.0]}, "other_reactions": [{"equation": "WCl₅ → WCl₄* + Cl*", "r²SCAN+rVV10": {"top_eV": -2.67}, "notes_on_the_results": {"doubts": ["At 400 °C its product mostly falls back."]}}], "notes_on_the_results": {"doubts": ["The face has rearranged under the bound molecule, in that 1 of its Hf–O and 1 of its O–H bonds parted. The binding includes that, and no barrier to it was searched for."]}}}, "co_reactant_on_the_clean_surface": {"W(110)": {"cell": "1.13 nm², 64 atoms before the gas, 3×3 k-points and 510 eV", "doubts": ["Some of these results are doubtful; see the notes after them."], "whole_molecule": {"held_by": "2 bonds between its H and the face's W", "shortest_distances_Å": {"its H to the face's W": 1.87}, "its_most_stretched_bond": "H–H, by 21%", "bader_charge_of_the_bound_molecule_e": -0.18, "binding_energy_eV": {"r²SCAN+rVV10": -0.57, "rev-vdW-DF2": -0.42, "optB88-vdW": -0.35, "spread": "0.22 eV (39%)"}, "vibrations": "calculated", "desorption": {"log10_prefactor_per_second_at_400_C": 14.6, "log10_rate_constant_per_second": {"r²SCAN+rVV10": [9.7, 10.8, 11.5], "rev-vdW-DF2": [11.1, 11.9, 12.4], "optB88-vdW": [11.8, 12.5, 12.8], "spread": [2.1, 1.7, 1.3]}}}, "fastest_reaction_by_r²SCAN+rVV10_at_400_C": {"equation": "H₂ → H* + H*", "doubts": ["Some of these results are doubtful; see the notes after them."], "sort": "scission of its H–H bond", "lengths_at_its_top_Å": {"H–H, parting": 1.04}, "bader_charge_of_the_gas's_atoms_at_its_end_e": -0.98, "barrier_eV": {"r²SCAN+rVV10": 0.03, "rev-vdW-DF2": 0.04, "optB88-vdW": 0.05, "spread": "0.02 eV"}, "top_eV": {"r²SCAN+rVV10": -0.55, "rev-vdW-DF2": -0.38, "optB88-vdW": -0.3, "spread": "0.25 eV (45%)"}, "reaction_energy_eV": {"r²SCAN+rVV10": -1.77, "rev-vdW-DF2": -1.44, "optB88-vdW": -1.34, "spread": "0.43 eV (24%)"}, "vibrations": "calculated", "log10_prefactor_per_second_at_400_C": 13.0, "notes_on_the_results": {"doubts": ["By r²SCAN+rVV10 at 400 °C its H could return within a second, so its rate holds only if that H is carried off."]}}, "log10_rate_of_the_fastest_reaction_per_site_per_second": {"r²SCAN+rVV10": [6.2, 6.2, 6.1], "rev-vdW-DF2": [6.2, 6.1, 6.0], "optB88-vdW": [6.2, 6.0, 5.8], "spread": [0.0, 0.2, 0.3]}, "notes_on_the_results": {"doubts": ["The bound molecule has a bond far longer than in the gas (H–H, by 21%), so it's only loosely called whole."]}}}, "co_reactant_on_what_the_precursor_leaves_at_250_C": {"HfO₂": {"the_fragment": "It's the product of WCl₅ → WCl₄* + Cl*. The fragment is taken as given. By r²SCAN+rVV10 at 250 °C and 10 Pa it forms at 10^4.1 s⁻¹ for each site, and falls back at 10^3.9 s⁻¹. An atom that is called the face's may be the fragment's.", "cell": "1.19 nm², 111 atoms before the gas, 1×1 k-points and 540 eV", "whole_molecule": {"held_by": "no bond or hydrogen bond, going by distances", "shortest_distances_Å": {"its H to the face's W": 2.89}, "bader_charge_of_the_bound_molecule_e": 0.01, "binding_energy_eV": {"r²SCAN+rVV10": -0.06, "rev-vdW-DF2": -0.03, "optB88-vdW": -0.04, "HSE06-D3(BJ)": -0.07, "ωB97M-V": -0.07, "spread": "0.04 eV"}, "vibrations": "calculated", "desorption": {"log10_rate_constant_per_second": {"r²SCAN+rVV10": ["at once", "at once", 13.2], "rev-vdW-DF2": ["at once", "at once", "at once"], "optB88-vdW": ["at once", "at once", "at once"], "HSE06-D3(BJ)": ["at once", "at once", 13.2], "ωB97M-V": ["at once", "at once", 13.1]}}}, "fastest_reaction_by_r²SCAN+rVV10_at_400_C": {"equation": "WCl₄* + H₂ → WHCl₃* + HCl", "sort": "transfer of its hydrogen to the fragment's Cl", "lengths_at_its_top_Å": {"H–H, parting": 0.97, "H–Cl, forming": 1.57, "W–H, forming": 1.85}, "barrier_eV": {"r²SCAN+rVV10": 1.21, "rev-vdW-DF2": 1.19, "optB88-vdW": 1.23, "HSE06-D3(BJ)": 1.27, "ωB97M-V": 1.43, "spread": "0.24 eV (20%)"}, "top_eV": {"r²SCAN+rVV10": 1.15, "rev-vdW-DF2": 1.17, "optB88-vdW": 1.19, "HSE06-D3(BJ)": 1.2, "ωB97M-V": 1.36, "spread": "0.21 eV (18%)"}, "reaction_energy_with_the_by_product_in_the_gas_eV": {"r²SCAN+rVV10": 1.41, "rev-vdW-DF2": 1.32, "optB88-vdW": 1.43, "HSE06-D3(BJ)": 1.32, "ωB97M-V": 1.31, "spread": "0.12 eV (9%)"}, "the_same_with_the_product_settled_to_a_lower_form_which_the_rates_do_not_use_eV": {"r²SCAN+rVV10": 1.21, "rev-vdW-DF2": 1.16, "optB88-vdW": 1.23, "HSE06-D3(BJ)": 1.09, "ωB97M-V": 1.06, "spread": "0.17 eV (14%)"}, "desorption_barrier_of_the_by_product_eV": {"r²SCAN+rVV10": 0.48, "rev-vdW-DF2": 0.4, "optB88-vdW": 0.49, "HSE06-D3(BJ)": 0.48, "ωB97M-V": 0.39, "spread": "0.10 eV (21%)"}, "vibrations": "calculated", "log10_prefactor_per_second_at_400_C": 10.5}, "log10_rate_of_the_fastest_reaction_per_site_per_second": {"r²SCAN+rVV10": [-7.9, -5.3, -3.7], "rev-vdW-DF2": [-8.0, -5.4, -3.7], "optB88-vdW": [-8.2, -5.6, -3.9], "HSE06-D3(BJ)": [-8.3, -5.7, -4.0], "ωB97M-V": [-9.8, -6.8, -4.9], "spread": [1.9, 1.5, 1.2]}}}, "comparison": {"about": "These are calculated steps on ideal slabs, and no forecast of whether or where a film grows, even where the methods agree. A rule that we built on such steps called 22 of 50 published cases of selective deposition rightly (44%), where always saying “no selectivity” gets 25. What follows comes from the same states as the rates above. The precursor's uptake is how often an empty site gains it for at least a second. Where the bound molecule stays that long, every collision is assumed to count, less any that a calculated saddle before that state turns back. Otherwise it's the collisions times the chance of its likeliest reaction that leaves its central atom there. It has a range where a product can fall back or carry that atom off, or where the whole molecule, if it ignored its neighbours, would fill most sites but leaves within a second, as the further step that uses that state up takes a second or no time. Where r²SCAN+rVV10 has a by-product leave within that second, its calculated exit is the further step, and gives no range.", "log10_of_the_precursor's_uptake_on_W(110)_over_that_on_HfO₂": {"r²SCAN+rVV10": [0.0, 0.0, 0.0], "rev-vdW-DF2": [0.0, 0.0, 0.0], "optB88-vdW": [0.0, 0.0, 0.0], "spread": [0.0, 0.0, 0.0]}, "at_400_C": "By r²SCAN+rVV10, on W(110) the precursor binds by 6.1 eV and stays, and is assumed to be taken up at every collision, which is an upper limit, as any barrier on its way in is left out. On HfO₂ the precursor binds by 3.1 eV and stays, and is assumed to be taken up at every collision, which is an upper limit, as any barrier on its way in is left out. On HfO₂ the face has to rearrange to reach its bound state. Its calculated uptake is within tenfold on the two by all 3 methods. It's over 1 s⁻¹ on both by all 3 methods."}}